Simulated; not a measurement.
{"formula": "Cs2AgAl3F12", "space_group": "R-3m", "property": "effective masses", "method": {"name": "r²SCAN without spin–orbit coupling or phonons, as the bare bands' conductivity masses, averaged over each edge's carriers at 300 K", "program": "The DFT code and BoltzTraP2 26.3.1", "known_error": "We have no test on bands as narrow as its holes', whose masses depend strongly on the functional, and whose real carriers often hop as small polarons, while in our tests the electrons' masses of 12 semiconductors were 8% off HSE06's."}, "notes": ["A carrier's mass is the harmonic mean over directions.", "The distance to the next band is the least at one k-point, among the states within 0.1 eV of the edge.", "A density-of-states mass gives the effective density of states at 300 K, and can lie under the conductivity mass where a band isn't parabolic.", "Spin–orbit coupling splits a degenerate valence top, and can make the holes' density-of-states mass lighter.", "Values are capped at 50 mₑ. A heavier mass is only rough, and the interpolation's noise can make it far too light.", "Coordinates of k are in the reciprocal axes of the conventional cell.", "The remaining notes are on the crystal's structure and ground state.", "r²SCAN puts Cu's and Ag's filled d levels too high, so such a compound's gap is typically 1 to 2 eV too narrow, and can close."], "values": {"electron_mass_mₑ": 0.66, "electron_masses_by_direction_mₑ": {"in the ab plane": 0.65, "along c": 0.69}, "electron_density_of_states_mass_mₑ": 0.65, "effective_density_of_conduction_states_at_300_K_per_cm3": 1.3e+19, "conduction_bottom_at": "Γ", "distance_to_the_next_conduction_band_eV": 2.8, "hole_mass_mₑ": "over 50", "hole_masses_by_direction_mₑ": {"in the ab plane": "over 50", "along c": "over 50"}, "hole_density_of_states_mass_mₑ": 43, "effective_density_of_valence_states_at_300_K_per_cm3": 7.1e+21, "valence_top_at": "zone-boundary point k = (0, 0, 1.5)", "distance_to_the_next_valence_band_eV": 0.0}, "structure": {"cell": {"a": 7.039, "c": 18.521}, "sites": [["Cs", "6c", 0, 0, 0.382], ["Ag", "3a", 0, 0, 0], ["Al", "9d", 0.5, 0, 0.5], ["F", "18h", 0.1248, 0.8752, 0.1648], ["F", "18h", 0.1632, 0.8368, 0.7382]], "relaxed_in": "r²SCAN", "starting_structure": "a calculated one from the Alexandria database"}, "ground_state": {"method": "r²SCAN", "program": "dft", "energy_above_hull_meV_per_atom": 0, "magnetic_order": "none"}, "notes_on_the_results": {"notes": ["Holes, whose edge lies at the zone-boundary point k = (0, 0, 1.5): 130 mₑ in the ab plane and 140 along c, with a harmonic mean of 130. Their density-of-states mass, with all bands and valleys, is 43.1 mₑ. Two bands meet at the edge, to within 5 meV."]}, "run_times": {"this_property": ["r²SCAN single point with band energies, 2 runs (18 atoms, 50 k-points): 7 s (bands at 1 k-point) and 8 s (bands at 32 k-points) on 4 vCPUs.", "r²SCAN single point with band energies, 4 runs (18 atoms, 50 k-points): from 5 s (bands at 53 k-points) to 19 s (bands at 320 k-points) on 16 vCPUs, summing to 43 s.", "BoltzTraP2, band interpolation and Boltzmann transport (18 atoms, 3 bands, 114 irreducible k-points): 3 s on 4 vCPUs (AMD EPYC).", "Together these used 13 vCPU-minutes."]}}